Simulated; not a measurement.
{"series": "on hydroxylated monoclinic HfO₂(-111), with 2.3 terminal OH and 2.3 bridging OH per nm²: first a precursor of Zr binds at O–H and loses NMe₂ as HNMe₂; and in this step the grafted group loses NMe₂ as HNMe₂ to another O–H", "what_changes": "the rest of the precursor", "about": "These values are gathered from the members' own records, and the series may have further members that aren't given here. A pair of members is compared in the methods that have both. The methods disagree on it if two put it in opposite orders, each by more than any stated margin, and it's otherwise too close to tell if one is within that margin. Signs are counted likewise. A percentage is null where the mean size is within the margin. Agreement between methods doesn't show that they're right.", "quantities": [{"quantity": "the barrier from the lowest earlier minimum on the surface to the saddle, in eV", "methods_and_checks": ["Plane-wave PAW DFT on slabs in the DFT code, with no zero-point terms. A learned potential proposed the structures, r²SCAN+rVV10 converged them, and any other method is a single point on those. This sort of step missed our check against measurements. Against 4 measured apparent activation energies, of silanes with silica's OH and of water with Al–CH₃, with zero-point terms added, r²SCAN+rVV10 was off by 0.27 eV on average (31% of their mean size), and too low in 2. On the same structures the error was 0.26 eV (30%) in HSE06-D3(BJ), 0.28 eV (33%) in rev-vdW-DF2, 0.48 eV (56%) in RPBE. Of 5 differences over 0.3 eV between those cases, r²SCAN+rVV10 had the right sign in 3, and was off by 0.45 eV (55%) on average. One reference was measured in supercritical CO₂, and one is our slope through two measured rates. No barrier of a metal precursor, or on a nitride, was checked. As a rough test of energies, one molecule's ligand exchanges in r²SCAN+rVV10 released this share of a whole cycle's measured heat, which includes the film's condensation: 72% for Al₂O₃. RPBE has no dispersion term, so can put a state that dispersion binds, as it does a large adsorbed molecule, far too high. The methods' agreement is therefore also counted without it."], "members": [{"member": "Zr(NMe₂)₄", "note": "Its own record lists a doubt. Its largest rise ends at a product far above its lowest.", "r²SCAN+rVV10": 1.24, "HSE06-D3(BJ)": 1.27, "rev-vdW-DF2": 1.17, "RPBE": 1.35, "ωB97M-V": 1.41}, {"member": "ZrCp(NMe₂)₃", "note": "Its own record lists a doubt.", "r²SCAN+rVV10": 1.22, "HSE06-D3(BJ)": 1.31, "rev-vdW-DF2": 1.11, "RPBE": 0.99, "ωB97M-V": 1.36}], "agreement": {"margin": 0.03, "all methods but RPBE": {"on_each_member's_sign": {"agree": 2, "disagree": 0}, "on_each_pair's_order": {"agree": 0, "disagree": 1}}, "all methods": {"on_each_member's_sign": {"agree": 2, "disagree": 0}, "on_each_pair's_order": {"agree": 0, "disagree": 1}}, "HSE06-D3(BJ) against r²SCAN+rVV10": {"on_each_member's_sign": {"agree": 2, "disagree": 0}, "on_each_pair's_order": {"agree": 0, "disagree": 0, "too_close_to_tell": 1}, "mean_difference": 0.06, "mean_absolute_difference_as_percent_of_the_mean_size": 4.9, "mean_absolute_difference_in_changes_between_members_as_percent_of_their_mean_size": null}, "rev-vdW-DF2 against r²SCAN+rVV10": {"on_each_member's_sign": {"agree": 2, "disagree": 0}, "on_each_pair's_order": {"agree": 0, "disagree": 0, "too_close_to_tell": 1}, "mean_difference": -0.09, "mean_absolute_difference_as_percent_of_the_mean_size": 7.3, "mean_absolute_difference_in_changes_between_members_as_percent_of_their_mean_size": null}, "ωB97M-V against r²SCAN+rVV10": {"on_each_member's_sign": {"agree": 2, "disagree": 0}, "on_each_pair's_order": {"agree": 0, "disagree": 0, "too_close_to_tell": 1}, "mean_difference": 0.155, "mean_absolute_difference_as_percent_of_the_mean_size": 12.6, "mean_absolute_difference_in_changes_between_members_as_percent_of_their_mean_size": null}, "RPBE against r²SCAN+rVV10": {"on_each_member's_sign": {"agree": 2, "disagree": 0}, "on_each_pair's_order": {"agree": 0, "disagree": 0, "too_close_to_tell": 1}, "mean_difference": -0.06, "mean_absolute_difference_as_percent_of_the_mean_size": 13.8, "mean_absolute_difference_in_changes_between_members_as_percent_of_their_mean_size": null}}}, {"quantity": "the reaction energy, in eV", "methods_and_checks": ["Plane-wave PAW DFT on slabs in the DFT code, with no zero-point terms. A learned potential proposed the structures, r²SCAN+rVV10 converged them, and any other method is a single point on those. This sort of step missed our check against measurements. Against 4 measured apparent activation energies, of silanes with silica's OH and of water with Al–CH₃, with zero-point terms added, r²SCAN+rVV10 was off by 0.27 eV on average (31% of their mean size), and too low in 2. On the same structures the error was 0.26 eV (30%) in HSE06-D3(BJ), 0.28 eV (33%) in rev-vdW-DF2, 0.48 eV (56%) in RPBE. Of 5 differences over 0.3 eV between those cases, r²SCAN+rVV10 had the right sign in 3, and was off by 0.45 eV (55%) on average. One reference was measured in supercritical CO₂, and one is our slope through two measured rates. No barrier of a metal precursor, or on a nitride, was checked. As a rough test of energies, one molecule's ligand exchanges in r²SCAN+rVV10 released this share of a whole cycle's measured heat, which includes the film's condensation: 72% for Al₂O₃. RPBE has no dispersion term, so can put a state that dispersion binds, as it does a large adsorbed molecule, far too high. The methods' agreement is therefore also counted without it."], "members": [{"member": "Zr(NMe₂)₄", "note": "Its own record lists a doubt. Its largest rise ends at a product far above its lowest.", "r²SCAN+rVV10": 1.11, "HSE06-D3(BJ)": 1.12, "rev-vdW-DF2": 0.89, "RPBE": -0.34, "ωB97M-V": 1.14}, {"member": "ZrCp(NMe₂)₃", "note": "Its own record lists a doubt.", "r²SCAN+rVV10": 0.97, "HSE06-D3(BJ)": 0.97, "rev-vdW-DF2": 0.77, "RPBE": -0.45, "ωB97M-V": 0.99}], "agreement": {"margin": 0.03, "all methods but RPBE": {"on_each_member's_sign": {"agree": 2, "disagree": 0}, "on_each_pair's_order": {"agree": 1, "disagree": 0}}, "all methods": {"on_each_member's_sign": {"agree": 0, "disagree": 2}, "on_each_pair's_order": {"agree": 1, "disagree": 0}}, "HSE06-D3(BJ) against r²SCAN+rVV10": {"on_each_member's_sign": {"agree": 2, "disagree": 0}, "on_each_pair's_order": {"agree": 1, "disagree": 0}, "mean_difference": 0.005, "mean_absolute_difference_as_percent_of_the_mean_size": 0.5, "mean_absolute_difference_in_changes_between_members_as_percent_of_their_mean_size": 7.1}, "rev-vdW-DF2 against r²SCAN+rVV10": {"on_each_member's_sign": {"agree": 2, "disagree": 0}, "on_each_pair's_order": {"agree": 1, "disagree": 0}, "mean_difference": -0.21, "mean_absolute_difference_as_percent_of_the_mean_size": 20.2, "mean_absolute_difference_in_changes_between_members_as_percent_of_their_mean_size": 14.3}, "ωB97M-V against r²SCAN+rVV10": {"on_each_member's_sign": {"agree": 2, "disagree": 0}, "on_each_pair's_order": {"agree": 1, "disagree": 0}, "mean_difference": 0.025, "mean_absolute_difference_as_percent_of_the_mean_size": 2.4, "mean_absolute_difference_in_changes_between_members_as_percent_of_their_mean_size": 7.1}, "RPBE against r²SCAN+rVV10": {"on_each_member's_sign": {"agree": 0, "disagree": 2}, "on_each_pair's_order": {"agree": 1, "disagree": 0}, "mean_difference": -1.44, "mean_absolute_difference_as_percent_of_the_mean_size": 138.0, "mean_absolute_difference_in_changes_between_members_as_percent_of_their_mean_size": 21.4}}}]}